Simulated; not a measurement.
{"formula": "C4H6AgN3", "space_group": "I-42d", "property": "Pockels effect", "method": {"name": "r²SCAN perturbation theory for χ⁽²⁾, the Raman tensors and the Born charges, and r²SCAN+rVV10 finite displacements for the vibrations at Γ, in a clamped cell at 0 K and at low optical frequency", "program": "The DFT code, with our own scripts for combining those by Veithen, Gonze and Ghosez's formula", "known_error": "The error of these figures isn't known, since our tests against measurement counted no such run."}, "notes": ["The groups that contain hydrogen are held in one orientation here. In a real crystal such groups often turn or are disordered, which can average their share of the effect away.", "The remaining notes are on the crystal's structure and ground state.", "The gap in r²SCAN+rVV10 is typically 20 to 30% too narrow, by our tests."], "caution": "The crystal's structure or ground state is in some doubt; see the notes after the results.", "structure": {"cell": {"a": 14.864, "c": 4.901}, "sites": [["Ag", "8d", 0.1836, 0.25, 0.125], ["C", "16e", 0.0027, 0.639, 0.5018], ["C", "16e", 0.0325, 0.7025, 0.2869], ["N", "8d", 0.0233, 0.25, 0.125], ["N", "16e", 0.1183, 0.7194, 0.2301], ["H", "16e", 0.0483, 0.17, 0.6186], ["H", "16e", 0.0278, 0.0789, 0.8372], ["H", "16e", 0.0597, 0.619, 0.6281]], "relaxed_in": "r²SCAN+rVV10", "starting_structure": "a measured one from the Crystallography Open Database"}, "values": {"largest_r_pm_per_V": null, "largest_n3r_pm_per_V": null, "largest_n3r_over_the_permittivity_along_the_field_pm_per_V": null}, "ground_state": {"method": "r²SCAN+rVV10", "program": "dft", "energy_above_hull_meV_per_atom": 179, "magnetic_order": "none"}, "notes_on_the_results": {"notes": ["This run failed a check, so its figures are only in these notes, as calculated, and aren't given as values. A polar vibration, at 24 cm⁻¹, is too near zero to tell whether the crystal would distort, since for such a vibration a real frequency under 60 cm⁻¹ can't be told from an imaginary one. That vibration's kinetic energy is 40% C, 25% H, 23% N and 12% Ag. The polar vibrations' springs are so weak, above all that of the one at 24 cm⁻¹, that an error of 0.06 eV/Å² in the force constants could change the result by more than a quarter.", "The electrons' response keeps r²SCAN's own gap, which is about 3.2 eV on its k-mesh, though a mesh can miss the band edges. The cell is clamped, as above its acoustic resonances, so the part that a piezoelectric strain adds is left out.", "r in pm/V, with its electrons' and its ions' parts in brackets, and x, y and z along a, b and c: r₄₁ = −1.38 (+0.21, −1.59), r₆₃ = +0.41 (+0.20, +0.21), and symmetry gives the rest.", "The largest coefficient for any polarisation of the light and direction of the field is 1.40 pm/V, for light polarised at θ = 46° from z and φ = 45° from x, and a field at θ = 81° from z and φ = −135° from x. The clamped permittivity along that field is 4.51.", "Of that coefficient, taken as positive, the electrons give −0.19 pm/V and the ions +1.59. The ions' largest part comes from the vibration at 24 cm⁻¹ (+2.17 pm/V, with its kinetic energy 40% on C, 25% on H, 23% on N and 12% on Ag). With the force constants stiffer by an assumed error of 0.06 eV/Å², the largest r would be about −0.30 pm/V. With them as much softer, it could change far more.", "The electrons' refractive index n at low frequency is 1.762 for light polarised across c and 1.712 along it. A field E changes the refractive index n by −n³rE/2.", "The product n³r reaches 7.34 pm/V, for about the same light and field as r.", "The ratio of n³r to the clamped permittivity along the field reaches 1.64 pm/V, for light polarised at θ = 48° from z and φ = 45° from x, and a field at θ = 72° from z and φ = −135° from x. There n is 1.739, the clamped permittivity is 4.42, and r is 1.38 pm/V, of which the electrons give −0.16 pm/V and the ions +1.54. The ions' largest part comes from the vibration at 24 cm⁻¹ (+2.07 pm/V, with its kinetic energy 40% on C, 25% on H, 23% on N and 12% on Ag). With the force constants stiffer by an assumed error of 0.06 eV/Å², the r in the largest n³r over the permittivity would be about −0.24 pm/V. With them as much softer, it could change far more.", "The remaining notes are on the crystal's structure and ground state.", "Its volume ends 7% smaller than in the measured structure from which it began.", "Learned potentials relaxed some other structures of this formula and put them higher, and DFT didn't calculate them, so one may still be lower."]}, "run_times": {"this_property": ["r²SCAN DFPT Raman tensors and χ⁽²⁾ with their ground state (56 atoms, 24 k-points, further k-points of its own for the field's response): 3.2 min on 16 vCPUs (Intel Xeon).", "r²SCAN+rVV10 finite-difference Γ-point phonons with their ground state (56 atoms, 24 k-points): 6.7 min on 16 vCPUs (Intel Xeon).", "r²SCAN DFPT permittivity and Born charges with their ground state (56 atoms, 24 k-points, further k-points of its own for the field's response): 17 s on 16 vCPUs (AMD EPYC).", "Together these used 2.7 vCPU-hours."]}}